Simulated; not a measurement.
{"formula": "BaZnCoF6", "space_group": "C2/c", "property": "band gap and magnetic moments under pressure", "method": {"name": "r²SCAN+U (U = 2.3 eV on Co), from cells of slightly less and more volume with the shape and atoms relaxed, at 0 K", "program": "dft", "known_error": "In our tests of r²SCAN on nine mostly stiff crystals without moments, the gap's dE/d ln V was on average 1.0 eV from the measured one and its dE/dP 7 meV per GPa, though a soft crystal's error per GPa can be many times that, and those tests say nothing of a magnet's slopes."}, "notes": ["The remaining notes are on the crystal's structure and ground state.", "The crystal's structure is within 0.1 Å of space group P-31c.", "In our tests on five chlorides and bromides, the gap in r²SCAN with a U was up to 1.5 eV too narrow. We have tested no fluoride, whose gap may be several eV too narrow.", "r²SCAN+U can choose the wrong magnetic order, or give one to a crystal that really has none.", "With a U, an order of the d orbitals can distort a crystal far more than it really does."], "caution": "Some of these results are doubtful; see the notes after them.", "values": {"gap_slope_with_pressure_meV_per_GPa": -9.5, "gap_slope_with_log_volume_eV": 0.62, "least_direct_gap_slope_with_log_volume_eV": 0.52, "log_moment_slope_with_log_volume": -0.01, "hydrostatic_bulk_modulus_GPa": 65.4}, "structure": {"cell": {"a": 5.361, "b": 9.357, "c": 11.15, "beta": 90.06}, "sites": [["Ba", "4a", 0, 0, 0], ["Zn", "4e", 0, 0.3345, 0.25], ["Co", "4e", 0, 0.6669, 0.25], ["F", "8f", 0.1158, 0.4994, 0.3541], ["F", "8f", 0.1855, 0.1888, 0.3522], ["F", "8f", 0.1883, 0.1879, 0.852]], "relaxed_in": "r²SCAN+U (U = 2.3 eV on Co)", "starting_structure": "a calculated one from the Alexandria database"}, "ground_state": {"method": "r²SCAN+U", "program": "dft", "energy_above_hull_meV_per_atom": 29, "band_gap_eV": 4.0, "magnetic_order": "ferromagnetic", "kind_of_order_is_decided_in_this_method": false}, "notes_on_the_results": {"notes": ["With 2% less and more volume (steps of 0.02 in ln V), and the shape and atoms relaxed, in the same magnetic order, the pressure changes by +1.36 and −1.26 GPa, which is a bulk modulus of 65.4 GPa. Each 1% of volume changes a by 0.27%, b by 0.26% and c by 0.48%, and the angles too.", "The r²SCAN+U gap changes by −13 meV when squeezed and by +12 meV when stretched, so dE/d ln V is 0.62 eV and dE/dP is −9.5 meV per GPa.", "The least direct gap changes by −12 meV when squeezed and by +9 meV when stretched, so its dE/d ln V is 0.52 eV and its dE/dP is −8.0 meV per GPa.", "The integral of the spin density's size, which is 0.34 μB per atom, changes by +0.02% when squeezed and by −0.02% when stretched, so d ln m/d ln V is −0.01. The net moment doesn't change.", "A slope of under 1 eV in the volume is within the method's error, so even its sign is unsure.", "The remaining notes are on the crystal's structure and ground state.", "The crystal's relaxation began in space group P-31c with 18 atoms in the primitive cell, and didn't keep that symmetry.", "The magnetic order is undecided, since the lowest states are too close to rank with confidence."]}, "run_times": {"this_property": ["r²SCAN+U relaxation in a fixed cell, 7 runs (18 atoms, 147 k-points, spin-polarised): from 19 s (2 steps) to 60 s (4 steps) on 16 vCPUs (AMD EPYC), summing to 4.5 min.", "r²SCAN+U single point with band energies, 3 runs (18 atoms, 147 k-points, bands at 61 k-points, spin-polarised): 28 to 34 s each on 16 vCPUs (AMD EPYC), summing to 94 s.", "Together these used 98 vCPU-minutes."]}}